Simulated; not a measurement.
{"formula": "La2MoO6", "space_group": "I-42m", "property": "Pockels effect", "method": {"name": "r²SCAN perturbation theory for χ⁽²⁾, the Raman tensors, the Born charges and the vibrations at Γ, in a clamped cell at 0 K and at low optical frequency", "program": "The DFT code, with our own scripts for combining those by Veithen, Gonze and Ghosez's formula", "known_error": "In our tests on ten bulk crystals with gaps over 1.5 eV in r²SCAN, a main entry was typically 16% from the measured one and 0.6 to 1.3 times it, but three or four times off against films of AlN and GaN, and other entries were rougher."}, "notes": ["r is in Voigt's notation, with x, y and z along a, b and c. Symmetry gives the entries that aren't listed, and all change sign in the inverted crystal.", "Each largest value is over all polarisations of the light and directions of the field. The field's sense, which isn't given, is the one that makes r positive, and its parts' signs follow that.", "A field E changes the refractive index n by −n³rE/2.", "The remaining notes are on the crystal's structure and ground state.", "A real form can lie above another if it is made at high pressure or temperature. DFT can also misrank two forms, as r²SCAN puts rutile above anatase, and hcp Co above bcc.", "In a wide-gap oxide of Ti, V, Nb, Ta, Mo or W, the gap in r²SCAN is typically 0 to 15% below the measured edge of absorption, by our tests."], "caution": "Some of these results are doubtful; see the notes after them.", "values": {"largest_r_pm_per_V": 2.56, "largest_n3r_pm_per_V": 19.6, "largest_n3r_over_the_permittivity_along_the_field_pm_per_V": 1.45, "of_the_largest_r": {"light_polarised": "at θ = 54° from z and φ = 45° from x", "field": "at θ = 57° from z and φ = 45° from x", "electrons_part_pm_per_V": 0.19, "ions_part_pm_per_V": 2.38, "clamped_permittivity_along_the_field": 15.1, "vibrations_that_give_most": [{"frequency_cm-1": 48, "part_pm_per_V": 0.98, "kinetic_energy": "47% on O, 28% on La and 25% on Mo"}, {"frequency_cm-1": 798, "part_pm_per_V": 0.66, "kinetic_energy": "80% on O and 20% on Mo"}, {"frequency_cm-1": 164, "part_pm_per_V": 0.39, "kinetic_energy": "36% on La, 33% on O and 31% on Mo"}]}, "of_the_largest_n3r_over_the_permittivity": {"light_polarised": "at θ = 73° from z and φ = 45° from x", "field": "at θ = 18° from z and φ = 45° from x", "refractive_index": 1.969, "r_pm_per_V": 2.27, "electrons_part_pm_per_V": 0.17, "ions_part_pm_per_V": 2.1, "clamped_permittivity_along_the_field": 11.9, "vibrations_that_give_most": [{"frequency_cm-1": 164, "part_pm_per_V": 0.94, "kinetic_energy": "36% on La, 33% on O and 31% on Mo"}, {"frequency_cm-1": 881, "part_pm_per_V": 0.48, "kinetic_energy": "79% on O and 21% on Mo"}]}, "r_pm_per_V": {"r41": 2.25, "r63": 2.16}, "electrons_parts_pm_per_V": {"r41": 0.16, "r63": 0.16}, "ions_parts_pm_per_V": {"r41": 2.09, "r63": 2.0}, "refractive_indices_for_light_polarised": {"across c": 1.969, "along c": 1.969}}, "structure": {"cell": {"a": 4.288, "c": 16.214}, "sites": [["La", "4e", 0, 0, 0.3202], ["Mo", "2a", 0, 0, 0], ["O", "4d", 0, 0.5, 0.25], ["O", "8i", 0.231, 0.231, 0.0662]], "relaxed_in": "r²SCAN", "starting_structure": "a calculated one from the Materials Project"}, "ground_state": {"method": "r²SCAN", "program": "dft", "energy_above_hull_meV_per_atom": 84, "magnetic_order": "none"}, "notes_on_the_results": {"notes": ["The electrons' response keeps r²SCAN's own gap, which is about 4.0 eV on its k-mesh, though a mesh can miss the band edges. The cell is clamped, as above its acoustic resonances, so the part that a piezoelectric strain adds is left out.", "An error of 0.06 eV/Å² in the force constants could change the largest r by up to about 0.26 pm/V.", "The product n³r is largest for about the same light and field as r.", "The remaining notes are on the crystal's structure and ground state.", "In a separate calculation of its elastic constants at 0 K, a strain lowered the structure's energy, so it came out mechanically unstable. These values are for it undistorted.", "The crystal lies 84 meV per atom above another structure of this formula, one from the Materials Project in space group I4_1/acd."]}, "run_times": {"this_property": ["r²SCAN DFPT Raman tensors and χ⁽²⁾ with their ground state (9 atoms, 4×4×4 k-mesh, 6×6×6 k-mesh for the field's response in a reduced basis): 5.3 min on 16 vCPUs (AMD EPYC).", "r²SCAN DFPT Γ-point phonons, permittivity and Born charges with their ground state (9 atoms, 64 k-points): 81 s on 16 vCPUs (AMD EPYC).", "Together these used 1.8 vCPU-hours."]}}